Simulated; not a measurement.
{"film": "amorphous In–Ga–Zn oxide (In:Ga:Zn = 10:1:1)", "defect": "two H in an oxygen vacancy", "method": "Plane-wave PAW DFT in VASP 6.6.1, with the potentials In_d, Ga_d_GW, Zn, O and H, at 450 eV, in a periodic amorphous cell of about 72 metal atoms, made self-consistent at the one k-point (¼, ¼, ¼). Each run begins with a rough one in PBEsol, which in a charged cell gives a BRMIX warning, as it starts from neutral atoms. Every run is a single point at a structure that r²SCAN relaxed in our DFT code, in a cell that a learned potential had quenched. A defect's structure is a minimum from a search about one site. It needn't be the lowest there, nor its charge the stable one. The cell has one defect for about 100 O, and a uniform background cancels any charge. Its O are matched to the perfect film's by the least movement, which also names any vacant site, and a distance from the defect is from the nearest of that site and its H. r²SCAN and LAK are meta-GGAs, and HSE06 is a screened hybrid. A shift is a core electron's binding energy, as XPS sees it, less its element's mean in the perfect cell. An initial-state shift has no hole, and is that of the depth of r²SCAN's 1s level, for the metals too. A shift with the hole comes from the cost in total energy of taking an electron from one atom's O 1s, In 3d, Ga 2p or Zn 2p shell and out of the cell, while the valence electrons relax, without spin, and the atoms and the other core electrons are held. That cost less the 1s level's depth is set against its mean over eight O, or two atoms of that metal, drawn at random from the perfect cell, and the difference is added to the initial-state shift. A defect's cell is aligned with the perfect one on the levels of the half of the atoms that lie furthest from the defect. The atoms described are any hydroxyl's O, the nearest metal to any H on metal and, where electrons are trapped, the nearby metal or pair of metals whose spheres gain most s electrons in r²SCAN. Beside an H, those must also match the metals that hold the electrons in our DFT code. If that leaves no O or no metal, the most changed one is added, which is that within 4 Å whose 1s level the defect moves most, up or down. In, Ga and Zn count as bonded to O within 2.65, 2.35 and 2.5 Å, and to H within 2.45, 2.2 and 2.25, and H to O within 1.3.", "film's_making": "The film is modelled by 7 cubic, periodic and stoichiometric cells of 177 atoms, with no surface and no hydrogen of their own. A learned potential cooled each from a melt, at 30 K/ps from 1,900 to 700 K, at no pressure. Most compositions were cooled more slowly, but those like this one then tend to crystallise. 1 more of this film's cells was dropped for beginning to crystallise. r²SCAN relaxed the cells to zero pressure, though a cube keeps a shear stress of about 1 GPa, and aged them: it put a vacancy (neutral, and +2) or a proton at each O, or a hydride beside each metal atom, relaxed, undid that and relaxed again, and kept any form that was over 0.04 eV lower with no O–O or metal–metal bond. A wider search can still find lower ones. A sputtered or ALD film isn't made so, and its structure may differ.", "known_errors": "An initial-state shift can have the wrong sign beside a defect: in our first 450 or so defects, r²SCAN's hole added 0.4 to 1.0 eV at a hydroxyl, and took 0.3 to 1.0 eV from a metal with trapped electrons, 0.2 ± 0.1 from a hydride's metal and 0.1 ± 0.2 from an O beside a vacancy. Beside a charged defect that was alone, with no free carriers, the shifts would be roughly 0.2 eV higher for each positive charge and lower for each negative one, which can be 100% of them, and that isn't added. The few drawn atoms leave the zero of the shifts with a hole unsure by about 0.04 eV, or 8% of a shift of 0.5 eV. In five defects' cells, a cutoff of 600 eV or four k-points moved r²SCAN's shifts by at most 0.01 eV, or 2% of their mean size. Between gases, such shifts were within about 5% of those of PySCF with all electrons, though each metal had only two or three gases. No larger cell was tried, and no second code has repeated a film.", "lab_check": "Against hydroxyls' measured O 1s shifts in eight crystalline hydroxides and oxyhydroxides, r²SCAN's were 14% (0.16 eV) off on average, mostly too small, which passes our bar of 25%. LAK's and HSE06's were 12% off. In amorphous InGaZnO₄, ZnGa₂O₄ and ZnAl₂O₄, seven separations of O 1s from a metal's line, less the same in that metal's own oxide, were 92% (0.23 eV) off in r²SCAN, which misses that bar, though the sources themselves scatter by 0.1 to 0.3 eV. The shifts of metal–metal bonds in GaSe and InSe had the right sign and were 33% too small, but are too few for a test. No shift at a vacancy or a hydride was checked.", "series": "XPS shifts: pairs of H in oxygen vacancies in amorphous In–Ga–Zn oxide (In:Ga:Zn = 10:1:1)", "cell": {"name": "cell 3, site 150", "atoms_with_no_defect": "In60 Ga6 Zn6 O105", "side_Å": 13.24, "film's_density_g/cm³": 6.57}, "charge": "0", "hydrogen_is": "two H on metals", "metals_about_the_vacant_site_in_the_perfect_film": "In3Zn", "atoms_within_4_Å_of_the_defect_or_described_below,_by_their_numbers_in_this_cell,_xyz_in_Å": "the vacant site: 0.27 0.30 -0.30; H 176: 0.00 0.00 0.00; H 177: 0.32 2.69 1.47; In 26: 0.29 -1.65 0.62; In 19: 1.52 3.08 -0.01; In 21: 0.97 1.29 2.66; O 118: 0.18 2.06 -1.41; In 13: -1.67 1.13 -0.56; Zn 70: 0.28 -0.14 -2.52; O 158: 2.59 1.61 1.10; O 165: 0.34 2.95 4.07; O 156: 2.36 0.17 -2.00; O 82: -1.68 -0.47 -2.15; O 124: -2.34 2.72 0.64; O 78: 1.12 -0.79 2.49; O 147: -1.18 0.87 3.07; In 2: -0.92 4.50 3.32; O 153: -2.76 -0.03 0.92; O 90: 0.40 4.82 -0.63; O 125: 0.55 5.77 2.51; O 163: -1.07 -2.98 -0.77; O 74: 1.72 -2.79 -0.34; O 127: -1.10 -2.51 1.92; O 142: 2.78 4.85 0.46; O 110: 0.85 -2.05 -2.75; O 150: -2.03 5.29 1.62; In 34: 3.88 0.71 -0.50; O 121: 2.75 1.40 4.02; O 120: -2.65 3.21 3.77; In 1: 2.60 5.58 2.46; In 54: -0.33 6.36 0.60; O 146: -2.53 2.11 -2.30; In 41: -1.65 -1.10 3.35; In 49: -3.48 1.79 2.15; In 37: -0.65 3.81 -2.21; O 98: 0.80 0.94 -4.18", "atoms": [{"line": "O 1s of atom 153", "is": "the most changed O within 4 Å", "neighbours_(and_how_many_O_each_metal_has)": "Ga at 1.88 Å (5 O), In at 2.18 Å (5 O), In at 2.31 Å (7 O)", "from_the_defect_Å": 2.91, "in_the_perfect_film": "Ga at 1.95 Å (5 O), In at 2.14 Å (5 O), In at 2.27 Å (5 O), In at 2.64 Å (6 O)", "moved_from_there_Å": 0.31, "initial-state_shift_in_r²SCAN_eV": -0.58, "of_which_the_change_from_the_perfect_film_eV": -0.89, "shift_with_the_hole_eV": {"r²SCAN": -0.7, "LAK": -0.7, "HSE06": -0.73}}, {"line": "In 3d of atom 26", "is": "the nearest metal to an H on metal", "neighbours": "O at 2.07, 2.09, 2.21 and 2.37 Å; H at 1.78 Å; nearest metal Zn at 3.15 Å", "from_the_defect_Å": 1.78, "in_the_perfect_film": "O at 2.03, 2.05, 2.08 and 2.10 Å; nearest metal In at 3.37 Å", "moved_from_there_Å": 0.48, "initial-state_shift_in_r²SCAN_eV": 0.01, "of_which_the_change_from_the_perfect_film_eV": -0.04, "shift_with_the_hole_eV": {"r²SCAN": -0.16, "LAK": -0.19, "HSE06": -0.17}}, {"line": "In 3d of atom 19", "is": "the nearest metal to an H on metal", "neighbours": "O at 2.13, 2.16, 2.19, 2.22 and 2.24 Å; H at 1.94 Å; nearest metal In at 3.18 Å", "from_the_defect_Å": 1.94, "in_the_perfect_film": "O at 2.04, 2.08, 2.23, 2.23, 2.27 and 2.52 Å; nearest metal In at 3.11 Å", "moved_from_there_Å": 0.64, "initial-state_shift_in_r²SCAN_eV": -0.11, "of_which_the_change_from_the_perfect_film_eV": 0.05, "shift_with_the_hole_eV": {"r²SCAN": -0.23, "LAK": -0.25, "HSE06": -0.23}}], "other_atoms_within_4_Å": {"columns": "the atom (and its neighbours), its distance from the defect in Å, its initial-state shift in r²SCAN, and the change in that from the perfect film, in eV", "rows": ["In 21 (5 O and 1 H, was 5 O) 1.95 0.22 0.40", "O 118 (In3Zn, was In3) 2.09 -0.06 0.38", "In 13 (5 O and 1 H, was 5 O) 2.10 -0.08 -0.01", "Zn 70 (5 O) 2.27 0.14 0.18", "O 158 (In4, was In3) 2.54 -0.07 -0.06", "O 165 (In4) 2.61 0.04 -0.24", "O 156 (In3Zn) 2.70 -0.10 0.11", "O 82 (In3Zn) 2.77 -0.29 -0.01", "O 124 (In2Ga) 2.78 -0.77 -0.64", "O 78 (In3) 2.84 -0.30 -0.30", "O 147 (In4, was In3) 2.85 -0.12 -0.13", "In 2 (5 O) 2.87 0.30 -0.28", "O 90 (In4) 2.99 -0.13 -0.02", "O 125 (In3) 3.26 -0.14 -0.24", "O 163 (In3Zn, was In2Zn) 3.26 -0.56 -0.04", "O 74 (In3) 3.30 -0.46 -0.38", "O 127 (In3Zn) 3.35 -0.34 -0.51", "O 142 (In4) 3.42 -0.21 -0.18", "O 110 (In2Zn2) 3.44 -0.42 -0.40", "O 150 (In3Ga) 3.51 0.00 -0.68", "In 34 (6 O, was 5 O) 3.64 0.14 0.23", "O 121 (In3Ga) 3.76 0.06 -0.11", "O 120 (In4) 3.79 0.45 -0.29", "In 1 (5 O) 3.81 -0.32 -0.52", "In 54 (6 O) 3.82 -0.32 -0.29", "O 146 (In4, was In3) 3.89 -0.75 -0.08", "In 41 (5 O, was 6 O) 3.89 -0.17 -0.16", "In 49 (7 O, was 5 O) 3.96 -0.14 -0.44", "In 37 (6 O) 3.97 -0.10 0.12", "O 98 (In3Zn) 3.98 0.44 0.26"]}, "initial-state_shifts_in_r²SCAN_of_the_cell's_104_O": {"mean_change_from_the_perfect_film_of_the_21_within_4_Å_eV": -0.21, "greatest_eV": {"here": 0.81, "at_the_same_sites_in_the_perfect_film": 1.23}, "number_over_+0.8_eV": {"here": 1, "at_the_same_sites_in_the_perfect_film": 1}}, "mean_seconds_for_one_hole_on_16_vCPUs,_with_the_last_two_starting_from_r²SCAN's_orbitals": {"the start in PBEsol": 291, "r²SCAN": 502, "LAK": 660, "HSE06": 2899}, "run_times": ["r²SCAN ground state, with core levels and field gradients, in VASP, 2 runs (177 to 178 atoms): 558 to 698 s each on 16 vCPUs (AMD EPYC).", "single points with a core hole in r²SCAN, then LAK, then HSE06, in VASP, 3 runs (178 atoms): 3,747 to 5,274 s each on 16 vCPUs (AMD EPYC, Intel Xeon).", "LAK ground state, with core levels and field gradients, in VASP (178 atoms): 1,202 s on 16 vCPUs (Intel Xeon).", "HSE06 ground state, with core levels and field gradients, in VASP (178 atoms): 3,912 s on 16 vCPUs (AMD EPYC)."]}